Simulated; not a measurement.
{"formula": "Cu2Se", "space_group": "P4_32_12", "property": "orbital make-up of the electronic states", "method": {"name": "r²SCAN, with Löwdin's projections of the states", "program": "our DFT code", "known_error": "In our tests on 61 crystals, our DFT code and VASP agreed within 0.05 eV on a centre and 1 point on a share nine times in ten, but another choice of orbitals often changes a share by 10 to 60% of itself, and typically moves a centre by 0.1 eV, or by 0.3 for an early metal's d and 0.7 for a metal's p."}, "notes": ["Our DFT code projects the states on free atoms' orbitals, made orthogonal by Löwdin's method, and our own script averages over energy, so counts and shares are approximate.", "A shell's centre is the mean energy of the middle 80% of its filled states, over all its element's atoms, and its marks are the means around their 10% and 90% points. Its count includes its share of the bonds, so a formally empty shell has one too.", "Energies are from the valence-band top, and states are counted down to −12 eV, or −17 for Se 4p. A shell may have gaps between its marks, so its centre is a mean and needn't be a level. Weight in a distant band can pull a mark far out, and the centre too.", "The shares of the highest filled and the lowest empty state are means over any states that are degenerate with them. Those within 0.3 eV can differ, since a flatter band nearby can outweigh that state.", "These states are calculated without spin–orbit coupling, which would split Se 4p.", "The remaining notes are on the crystal's structure and ground state.", "r²SCAN puts Cu's and Ag's filled d levels too high, so such a compound's gap is typically 0.6 to 1.1 eV too narrow, and can close."], "caution": "Some of these results are doubtful; see the notes after them.", "structure": {"cell": {"a": 4.267, "c": 10.773}, "sites": [["Cu", "8b", 0.0724, 0.3937, 0.0818], ["Se", "4a", 0.9044, 0.9044, 0]], "relaxed_in": "r²SCAN", "starting_structure": "a calculated one from the Open Quantum Materials Database"}, "values": {"filled_shells": {"Cu 3d": {"electrons_per_atom": 9.8, "centre_eV": -2.5, "lower_mark_eV": -3.9, "upper_mark_eV": -1.4}, "Se 4p": {"electrons_per_atom": 4.9, "centre_eV": -4.2, "lower_mark_eV": -6.4, "upper_mark_eV": -0.7}}, "shares_within_0.3_eV_of_the_valence_band_top_percent": {"Se 4p": 49, "Cu 3d": 43, "the rest": 8}, "shares_within_0.3_eV_of_the_conduction_band_bottom_percent": {"Cu 3d": 21, "Se 4p": 15, "the rest": 65}, "shares_of_the_highest_filled_state_percent": {"Se 4p": 52, "Cu 3d": 42, "the rest": 6}, "shares_of_the_lowest_empty_state_percent": {"Cu 3d": 25, "Se 4p": 11, "the rest": 65}}, "ground_state": {"method": "r²SCAN", "program": "our DFT code", "energy_above_hull_meV_per_atom": 64, "magnetic_order": "none"}, "notes_on_the_results": {"notes": ["The rest of the states lies in shells that aren't named, such as most elements' outer s, or in no orbital, as between the atoms. At the conduction-band bottom it is so large that the named shells are a poor description. Most metals' empty p shells aren't projected on, so their neighbours' counts and shares take in part of that weight.", "The remaining notes are on the crystal's structure and ground state.", "Only estimates put some other structures of this formula higher, so one may still be lower. They rest partly on stored DFT results in our DFT code's r²SCAN+rVV10, shifted by a fit to the scale of our DFT code's r²SCAN, and partly on structures that a learned potential relaxed, and DFT didn't."]}, "run_times": {"this_property": ["Our DFT code, r²SCAN single point with density of states (12 atoms, 147 k-points, 1,014-point k-mesh for the density of states): 32 s on 16 vCPUs (Intel Xeon)."]}}